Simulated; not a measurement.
{"formula": "MgCd4Se5", "space_group": "I-4", "property": "lattice thermal conductivity", "of": {"temperature_K": 600}, "method": {"name": "the phonons' Boltzmann equation with three-phonon, four-phonon and isotope scattering, and wave-like tunnelling between branches, on forces from r²SCAN+rVV10", "program": "The DFT code, phono3py 4.13 and FourPhonon 1.3, with our own scripts for the force constants", "known_error": "In our tests near 300 K, some in PBEsol, crystals that were too anharmonic for this method or had imaginary modes came out at 0.3 to 4 times the measured value."}, "notes": ["Mg and Cd are ordered here on sites with like surroundings, over which a real sample may mix them at random. The conductivity is the ordered model's. Scattering by disorder is left out, so the disordered alloy's may be several times lower, above all where it mixes unlike masses.", "An element's sites are numbered in the order in which the structure lists them.", "Wavevectors q are in the reciprocal axes of the conventional cell.", "The remaining notes are on the crystal's structure and ground state.", "The gap in r²SCAN+rVV10 is typically 20 to 30% too narrow, by our tests."], "caution": "Some of these results are doubtful; see the notes after them.", "values": {"conductivity_W_per_m_K": null}, "structure": {"cell": {"a": 9.589, "c": 6.065}, "sites": [["Mg", "2a", 0, 0, 0], ["Cd", "8g", 0.1003, 0.2984, 0.5008], ["Se", "2c", 0, 0.5, 0.25], ["Se", "8g", 0.0973, 0.8044, 0.757]], "relaxed_in": "r²SCAN+rVV10", "starting_structure": "a calculated one, made by putting other elements into a structure from the Materials Project or the Crystallography Open Database and relaxing it with the learned potential PET-OMat"}, "ground_state": {"method": "r²SCAN+rVV10", "program": "dft", "energy_above_hull_meV_per_atom": 6, "magnetic_order": "none"}, "notes_on_the_results": {"notes": ["The conductivity isn't settled, since in displacements as large as thermal motion's at 600 K the cubic forces are 33.0% of the harmonic ones, and we trust force constants of the lattice at rest only up to 30%. Its phonons' widths are on average 5.4% of their frequencies. The fitted force constants give no imaginary phonon.", "The solution itself came to 1.85 W/(m K), as a mean over directions. That and the figures below may be far off, and count as no values. In our tests, crystals that were too anharmonic mostly came out at 0.4 to 0.9 times their measured conductivities, but CuI at 4 times. The force constants were fitted to the forces in 142 randomly displaced supercells, with Born charges found by perturbation theory with r²SCAN.", "By direction, the solution came to 1.94 W/(m K) in the plane of a and b, and 1.65 along c.", "The heat capacity is 1.47 MJ/(m³ K). In displacements as large as classical thermal motion's, the cubic forces are 33% of the harmonic ones. The strongest bonds set that figure, which says little of a loosely held atom. Over all the modes, most of which carry little heat, the phonons' widths are on average 5.4% of their frequencies, and would be 3.1% without four-phonon scattering. Four-phonon collisions make 34% of the scattering of those that carry the heat.", "Half of the heat is carried by phonons below 22 cm⁻¹, and nine tenths below 49, in a spectrum that reaches 296 and whose widest gap runs from 200 to 281. Half is carried by free paths of over 78 nm, in modes that hold 0.31% of the heat capacity. Half is carried by phonons that are faster than 2.0 km/s, and half by those that live longer than 36 ps. These medians follow whichever modes still carry the heat, so more scattering can raise them.", "By frequency, in steps of 10 cm⁻¹ from zero, the shares of the heat are 8, 36, 28, 16, 2, 2, 1, 1 and 2%, with 4% above 90. By branch, counted from the lowest at each wavevector, the first 6 carry 31, 34, 23, 0, 1 and 1%, and the other 24 together 10%.", "These are the 8 modes with the largest shares of the heat on this mesh of 882 wavevectors, each with its number of equivalent wavevectors, its frequency, speed and lifetime, and their joint share: branch 3 at q = (1/7, 0, 0), ×4, 18 cm⁻¹, 3.6 km/s, 83 ps, 7.3%; branch 2 at q = (1/7, 0, 1/9), ×8, 16 cm⁻¹, 2.5 km/s, 61 ps, 5.3%; branch 3 at q = (1/7, 0, 1/9), ×8, 30 cm⁻¹, 3.7 km/s, 26 ps, 4.8%; branch 1 at q = (1/7, 0, 0), ×4, 9 cm⁻¹, 2.0 km/s, 170 ps, 4.5%; branch 2 at q = (1/7, 0, 0), ×4, 10 cm⁻¹, 2.0 km/s, 130 ps, 3.6%; branch 2 at q = (1/7, 1/7, 1/9), ×8, 17 cm⁻¹, 2.4 km/s, 54 ps, 3.6%; branch 3 at q = (1/7, 1/7, 0), ×4, 26 cm⁻¹, 3.6 km/s, 42 ps, 3.3%; branch 3 at q = (0, 0, 1/9), ×2, 22 cm⁻¹, 3.5 km/s, 57 ps, 3.1%. The modes nearest Γ also stand for the longer waves that the mesh misses, so their shares, and those of the lowest frequencies, depend on the mesh. The four-phonon rates are sampled at random, so the lifetime and share of a mode that is scattered mostly that way can be far off.", "It would be 57% higher without four-phonon scattering, the same with one isotope of each element, and the same by relaxation times, which treat every collision as resisting the flow. Tunnelling between modes gives 8% of it, or 0.16 W/(m K), which is left out of the shares of the heat above. Our own correction for the longest sound waves, which phono3py's mesh samples poorly, gives 16% of the conductivity. In grains of 100 nm, whose walls scatter every phonon, it is 1.08 W/(m K), or 58% as much. That includes 0.16 W/(m K) of tunnelling, which was calculated again with the walls' scattering added to the modes' widths. Of the heat in those grains, tunnelling aside, half is carried below 28 cm⁻¹ and nine tenths below 79, and the lowest three branches carry 79%. With tunnelling, the conductivity within such a grain is 1.11 W/(m K) along a, 1.11 along b and 1.01 along c. Tunnelling isn't calculated again for the mean values without four-phonon scattering and with one isotope of each element, but is held at 0.16 W/(m K).", "By the fitted force constants, the lowest optical mode at Γ is 47 cm⁻¹, moving the atoms mostly perpendicular to c, with 73% of its kinetic energy on Cd and 27% on Se (17% on Se2); and the lowest mode of the waves that double the cell, at q = (1/2, 1/2, 0), is 31 cm⁻¹, moving the atoms mostly perpendicular to c, with 64% of its kinetic energy on Cd and 36% on Se (23% on Se2 and 13% on Se1). Under 40 cm⁻¹ the fit can be off by tens of cm⁻¹, and can hide a weak instability. A mode can be low because its atoms are heavy, so these shares needn't show which atom is held most loosely.", "At 600 K its phonons are strongly damped. Heat then also shifts their frequencies, which is left out, and can change the value by a third or more.", "A separate calculation of its harmonic spectrum, by frozen waves, found no imaginary mode at its own wavevectors."]}, "run_times": {"this_property": ["Drawing of randomly displaced supercells: 2 s on 4 vCPUs (AMD EPYC).", "r²SCAN+rVV10 single point, 146 runs: from 10 s (30 atoms, 2×2×2 k-mesh) to 38 s (50 atoms, 12 k-points) on 16 vCPUs (AMD EPYC), summing to 51 min.", "r²SCAN DFPT permittivity and Born charges with their ground state (10 atoms, 96 k-points, 8×8×8 k-mesh for the density and further k-points of its own for the field's response): 1.8 min on 16 vCPUs (AMD EPYC).", "phono3py and FourPhonon, phonon Boltzmann transport with three-phonon scattering and randomly sampled four-phonon processes, after a fit of force constants to given forces (10 atoms, 882 three-phonon q-points): 2.9 min on 16 vCPUs (Intel Xeon).", "Together these used 15 vCPU-hours."]}}